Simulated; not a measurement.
{"formula": "Rb6O(AsO4)Cl", "space_group": "F-43m", "property": "orbital make-up of the electronic states", "method": {"name": "r²SCAN+rVV10, with Löwdin's projections of the states", "program": "our DFT code", "known_error": "In our tests on 61 crystals, our DFT code and VASP agreed within 0.05 eV on a centre and 1 point on a share nine times in ten, but another choice of orbitals often changes a share by 10 to 60% of itself, and typically moves a centre by 0.1 eV, or by 0.3 for an early metal's d and 0.7 for a metal's p."}, "notes": ["Our DFT code projects the states on free atoms' orbitals, made orthogonal by Löwdin's method, and our own script averages over energy, so counts and shares are approximate.", "A shell's centre is the mean energy of the middle 80% of its filled states, over all its element's atoms, and its marks are the means around their 10% and 90% points. Its count includes its share of the bonds, so a formally empty shell has one too.", "What a shell has below the lowest energy that is counted, as in the 2s bands of N, O and F, is left out, so its count can be short.", "Energies are from the valence-band top, and states are counted down to −12 eV, or −17 for Rb 4p and As 4s. A shell may have gaps between its marks, so its centre is a mean and needn't be a level. Weight in a distant band can pull a mark far out, and the centre too.", "The shares of the highest filled and the lowest empty state are means over any states that are degenerate with them. Those within 0.3 eV can differ, since a flatter band nearby can outweigh that state.", "These states are calculated without spin–orbit coupling, which would split Rb 4p.", "The remaining notes are on the crystal's structure and ground state.", "The gap in r²SCAN+rVV10 is typically 20 to 30% too narrow, by our tests."], "caution": "Some of these results are doubtful; see the notes after them.", "structure": {"cell": {"a": 11.068}, "sites": [["Rb", "24f", 0.24, 0, 0], ["As", "4c", 0.25, 0.25, 0.25], ["O", "4a", 0, 0, 0], ["O", "16e", 0.3386, 0.3386, 0.3386], ["Cl", "4d", 0.75, 0.75, 0.75]], "relaxed_in": "r²SCAN+rVV10", "starting_structure": "a calculated one, made by putting other elements into a structure from the Materials Project or the Crystallography Open Database and relaxing it with the learned potential PET-OMat"}, "values": {"filled_shells": {"Rb 4p": {"electrons_per_atom": 6.0, "centre_eV": -10.78, "lower_mark_eV": -11.1, "upper_mark_eV": -10.5}, "As 4s": {"electrons_per_atom": 0.5, "centre_eV": -8.5, "lower_mark_eV": -10.0, "upper_mark_eV": -8.4}, "As 4p": {"electrons_per_atom": 1.2, "centre_eV": -5.09, "lower_mark_eV": -5.2, "upper_mark_eV": -4.4}, "O 2p": {"electrons_per_atom": 5.2, "centre_eV": -2.32, "lower_mark_eV": -5.7, "upper_mark_eV": 0.0}, "Cl 3p": {"electrons_per_atom": 5.8, "centre_eV": -3.08, "lower_mark_eV": -3.1, "upper_mark_eV": -3.0}}, "shares_within_0.3_eV_of_the_valence_band_top_percent": {"O 2p": 89, "the rest": 11}, "shares_within_0.3_eV_of_the_conduction_band_bottom_percent": {"O 2p": 3, "the rest": 96}, "shares_of_the_highest_filled_state_percent": {"O 2p": 90, "the rest": 10}, "shares_of_the_lowest_empty_state_percent": {"O 2p": 1, "the rest": 99}}, "ground_state": {"method": "r²SCAN+rVV10", "program": "our DFT code", "energy_above_hull_meV_per_atom": 67, "magnetic_order": "none"}, "notes_on_the_results": {"notes": ["The highest energy at which Rb 4p holds most of the states is −10.42 eV, and the next band begins 1.85 eV above that.", "The rest of the states lies in shells that aren't named, such as most elements' outer s, or in no orbital, as between the atoms. At the conduction-band bottom it is so large that the named shells are a poor description. Most metals' empty p shells aren't projected on, so their neighbours' counts and shares take in part of that weight."]}, "run_times": {"this_property": ["Our DFT code, r²SCAN+rVV10 single point with density of states (13 atoms, 4×4×4 k-mesh, 9×9×9 k-mesh for the density of states): 27 s on 16 vCPUs (Intel Xeon)."]}}